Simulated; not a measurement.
{"formula": "Ba(OH)Cl·4H2O", "space_group": "P-1", "property": "relaxed structure and formation energy", "method": {"name": "r²SCAN+rVV10", "program": "dft", "known_error": "On layered crystals in our tests, it missed measured formation enthalpies by 0.08 eV per atom and volumes by 1.9% on average. Its competing phases and elements may have used any of our builds. Put on one zero, their energies agreed within 0.13 meV per atom in nine of ten, but about one magnetic run in fifty ended in another state."}, "notes": ["The hull is built from a list of measured and predicted phases of these elements, in the same method. Most of those were relaxed by a learned potential and then loosely by DFT, which in a few left the potential's cell as it was.", "The formation energy leaves out zero-point energy, which matters with so much hydrogen.", "A label such as O1 counts that element's sites, in the structure's order.", "The formation energy is relative to bcc Ba, O₂ molecules, H₂ molecules and Cl₂ molecules.", "Our list of phases has no other structure of this formula, so none was compared.", "The gap in r²SCAN+rVV10 is typically 20 to 30% too narrow, by our tests."], "structure": {"cell": {"a": 6.22, "b": 7.213, "c": 7.913, "alpha": 90.55, "beta": 72.41, "gamma": 89.85}, "sites": [["Ba", "2i", 0.1736, 0.4401, 0.2194], ["O", "2i", 0.162, 0.6729, 0.9322], ["O", "2i", 0.1909, 0.6826, 0.4989], ["O", "2i", 0.2047, 0.3095, 0.6695], ["O", "2i", 0.4504, 0.3186, 0.8925], ["O", "2i", 0.4898, 0.284, 0.3528], ["H", "2i", 0.1413, 0.7953, 0.9874], ["H", "2i", 0.1239, 0.192, 0.6881], ["H", "2i", 0.1736, 0.8022, 0.4489], ["H", "2i", 0.2991, 0.6851, 0.8252], ["H", "2i", 0.3163, 0.3027, 0.5457], ["H", "2i", 0.3188, 0.6991, 0.5524], ["H", "2i", 0.3623, 0.313, 0.8068], ["H", "2i", 0.47, 0.7996, 0.12], ["H", "2i", 0.4629, 0.1553, 0.3306], ["Cl", "2i", 0.1685, -0.006, 0.2149]], "relaxed_in": "r²SCAN+rVV10", "before_relaxation": {"source": "a guess, made by putting other elements into a known structure and scaling its cell", "space_group": "P-1", "cell": {"a": 6.123, "b": 7.658, "c": 7.961, "alpha": 89.65, "beta": 72.17, "gamma": 87.78}, "sites": [["Ba", "2i", 0.1762, 0.458, 0.2154], ["O", "2i", 0.1445, 0.6623, 0.9271], ["O", "2i", 0.1733, 0.6656, 0.5041], ["O", "2i", 0.1976, 0.303, 0.6871], ["O", "2i", 0.4606, 0.3227, 0.9049], ["O", "2i", 0.477, 0.3028, 0.3532], ["H", "2i", 0.0969, 0.7878, 0.9599], ["H", "2i", 0.1189, 0.1867, 0.705], ["H", "2i", 0.1374, 0.7884, 0.4717], ["H", "2i", 0.2963, 0.6704, 0.8202], ["H", "2i", 0.3068, 0.3045, 0.5552], ["H", "2i", 0.3136, 0.6781, 0.5521], ["H", "2i", 0.3641, 0.3117, 0.8187], ["H", "2i", 0.4545, 0.7946, 0.1023], ["H", "2i", 0.4588, 0.1767, 0.3282], ["Cl", "2i", 0.1557, 0.0059, 0.218]]}}, "values": {"formation_energy_eV_per_atom": -1.411, "energy_above_hull_meV_per_atom": 7, "cohesive_energy_eV_per_atom": 3.84, "band_gap_eV": 5.2, "gap_is_direct": false, "least_direct_gap_eV": 5.3, "density_g_per_cm3": 2.57, "volume_Å3_per_atom": 10.57, "magnetic_order": "none", "dimensions_of_bonding": 2, "is_polar": false, "nearest_neighbours_Å": {"O–H": 0.97, "H–Cl": 2.21, "Ba–O": 2.74}, "neighbours": {"Ba": "8 O at 2.74 to 2.88 Å and 1 Cl at 3.22 Å [1 more Cl at 4.00 Å]", "O1, O2 and O4": "2 H at 0.97 to 1.01 Å (105 to 106° apart) and 2 Ba at 2.77 to 2.86 Å (Ba–O–Ba 102 to 112°)", "O3": "2 H at 0.98 and 1.02 Å (106° apart) and 1 Ba at 2.88 Å", "O5": "1 H at 0.97 Å and 1 Ba at 2.74 Å", "H1, H3 and H8": "1 O at 0.97 Å, facing 1 Cl at 2.27 to 2.34 Å (O–H···Cl 150 to 156°)", "H2": "1 O at 0.98 Å, facing 1 Cl at 2.21 Å (O–H···Cl 157°)", "H4, H5, H6 and H7": "1 O at 0.99 to 1.02 Å, facing 1 O at 1.59 to 1.67 Å (O–H···O 176 to 178°)", "H9": "1 O at 0.97 Å, facing 1 Cl at 2.56 Å (O–H···Cl 133°)", "Cl": "4 H at 2.21 to 2.34 Å (bonded to other atoms) and 1 Ba at 3.22 Å"}, "lowest_mixture_of_other_formulas": [{"formula": "Ba(OH)Cl·2H2O", "space_group": "P4/nmm", "share_of_atoms": 0.625, "formation_energy_eV_per_atom": -1.628, "structure_is_from": "the Materials Project"}, {"formula": "H2O", "space_group": "R-3", "share_of_atoms": 0.375, "formation_energy_eV_per_atom": -1.067, "structure_is_from": "the Materials Project"}], "energy_above_that_mixture_meV_per_atom": 7}, "notes_on_the_results": {"notes": ["DFT reaches this structure both by itself and after a learned potential has taken the relaxation's first steps. No distortion of lower symmetry was looked for, except any that an order of spins or orbitals brings, so the crystal may be unstable against one.", "Through its 8 O and 1 Cl, Ba shares edges with 3 Ba.", "The strongest bonds, judged by their lengths, form layers, and the shortest contact between those is H–Cl at 2.21 Å. Between atoms other than H it is O–Cl at 3.13 Å.", "No moments survive from a start with parallel spins.", "The band gap is indirect, from the zone-boundary point k = (0.5, 0, 0.5) to Γ. The least direct gap lies at Γ. Here k is in the reciprocal axes of the conventional cell."]}, "run_times": {"relaxation_and_ground_state": ["The learned potential PET-MAD, first guess at the structure, which DFT may not use (32 atoms): 17 s on 4 vCPUs (Intel Xeon).", "r²SCAN+rVV10 single point, 2 runs (32 atoms, 24 k-points, spin-polarised): 12 to 15 s each on 16 vCPUs (Intel Xeon).", "r²SCAN+rVV10 relaxation, 4 runs (32 atoms): from 8 s (120 k-points, 2 steps) to 29 s (24 k-points, 10 steps) on 16 vCPUs, summing to 64 s.", "r²SCAN+rVV10 single point with band energies, 2 runs (32 atoms, 32 k-points): 4 s (bands at 30 k-points) and 9 s (bands at 113 k-points) on 16 vCPUs (AMD EPYC).", "Together these used 29 vCPU-minutes."]}}